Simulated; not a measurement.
{"formula": "C13H22O2", "space_group": "Cc", "property": "orbital make-up of the electronic states", "method": {"name": "r²SCAN+rVV10, with Löwdin's projections of the states", "program": "our DFT code", "known_error": "In our tests on 61 crystals, our DFT code and VASP agreed within 0.05 eV on a centre and 1 point on a share nine times in ten, but another choice of orbitals often changes a share by 10 to 60% of itself, and typically moves a centre by 0.1 eV, or by 0.3 for an early metal's d and 0.7 for a metal's p."}, "notes": ["Our DFT code projects the states on free atoms' orbitals, made orthogonal by Löwdin's method, and our own script averages over energy, so counts and shares are approximate.", "A shell's centre is the mean energy of the middle 80% of its filled states, over all its element's atoms, and its marks are the means around their 10% and 90% points. Its count includes its share of the bonds, so a formally empty shell has one too.", "What a shell has below the lowest energy that is counted, as in the 2s bands of N, O and F, is left out, so its count can be short.", "Energies are from the valence-band top, and states are counted down to −12 eV. A shell may have gaps between its marks, so its centre is a mean and needn't be a level. Weight in a distant band can pull a mark far out, and the centre too.", "The shares of the highest filled and the lowest empty state are means over any states that are degenerate with them. Those within 0.3 eV can differ, since a flatter band nearby can outweigh that state.", "The rest of the states lies in shells that aren't named, such as most elements' outer s, or in no orbital, as between the atoms.", "The remaining notes are on the crystal's structure and ground state.", "In a crystal of molecules, the gap in r²SCAN+rVV10 was typically 35 to 45% narrower than by G₀W₀ in our tests."], "structure": {"cell": {"a": 13.855, "b": 10.389, "c": 8.937, "beta": 116.56}, "sites": [["C", "4a", 0, 0.0894, 0], ["C", "4a", -0.0014, 0.1469, 0.1486], ["C", "4a", 0.0831, 0.3306, 0.8449], ["C", "4a", 0.2522, 0.3996, 0.6095], ["C", "4a", 0.2613, 0.16, 0.6188], ["C", "4a", 0.265, 0.2805, 0.3755], ["C", "4a", 0.2909, 0.1584, 0.305], ["C", "4a", 0.3019, 0.2805, 0.5654], ["C", "4a", 0.4104, 0.131, 0.361], ["C", "4a", 0.4094, 0.2252, 0.0999], ["C", "4a", 0.4213, 0.2956, 0.6753], ["C", "4a", 0.468, 0.2225, 0.2916], ["C", "4a", 0.4857, 0.3592, 0.3543], ["H", "4a", 0.0245, -0.0117, 0.0172], ["H", "4a", 0.075, 0.1337, 0.2601], ["H", "4a", 0.0969, 0.4437, 0.6786], ["H", "4a", 0.124, 0.3384, 0.9817], ["H", "4a", 0.1287, 0.2631, 0.8064], ["H", "4a", 0.1098, 0.4381, 0.4279], ["H", "4a", 0.1738, 0.1515, 0.5472], ["H", "4a", 0.1773, 0.2931, 0.3152], ["H", "4a", 0.2485, 0.1627, 0.1682], ["H", "4a", 0.2557, 0.0751, 0.3378], ["H", "4a", 0.2807, 0.1653, 0.7515], ["H", "4a", 0.2784, 0.4869, 0.5688], ["H", "4a", 0.2824, 0.4049, 0.7456], ["H", "4a", 0.2984, 0.0727, 0.6004], ["H", "4a", 0.2978, 0.365, 0.3419], ["H", "4a", 0.3317, 0.2743, 0.054], ["H", "4a", 0.3957, 0.1274, 0.0492], ["H", "4a", 0.4179, 0.0345, 0.318], ["H", "4a", 0.4458, 0.264, 0.8034], ["H", "4a", 0.4542, 0.1286, 0.4974], ["H", "4a", 0.4583, 0.2762, 0.051], ["H", "4a", 0.4965, 0.4256, 0.2689], ["O", "4a", 0.0827, 0.4543, 0.7768], ["O", "4a", 0.1375, 0.3949, 0.5376]], "relaxed_in": "r²SCAN+rVV10", "starting_structure": "a measured one from the Crystallography Open Database"}, "values": {"filled_shells": {"C 2p": {"electrons_per_atom": 2.9, "centre_eV": -4.58, "lower_mark_eV": -8.3, "upper_mark_eV": -1.5}, "H 1s": {"electrons_per_atom": 0.7, "centre_eV": -4.94, "lower_mark_eV": -9.1, "upper_mark_eV": -2.2}, "O 2p": {"electrons_per_atom": 4.7, "centre_eV": -4.19, "lower_mark_eV": -8.5, "upper_mark_eV": -1.3}}, "shares_within_0.3_eV_of_the_valence_band_top_percent": {"C 2p": 85, "O 2p": 7, "H 1s": 5, "the rest": 3}, "shares_within_0.3_eV_of_the_conduction_band_bottom_percent": {"C 2p": 84, "H 1s": 5, "O 2p": 1, "the rest": 9}, "shares_of_the_highest_filled_state_percent": {"C 2p": 88, "O 2p": 5, "H 1s": 5, "the rest": 2}, "shares_of_the_lowest_empty_state_percent": {"C 2p": 82, "H 1s": 7, "O 2p": 2, "the rest": 10}}, "ground_state": {"method": "r²SCAN+rVV10", "program": "our DFT code", "energy_above_hull_meV_per_atom": 139, "magnetic_order": "none"}, "notes_on_the_results": {"notes": ["The remaining notes are on the crystal's structure and ground state.", "Its volume ends 6% smaller than in the measured structure from which it began. The calculation leaves out thermal and zero-point expansion."]}, "run_times": {"this_property": ["Our DFT code, r²SCAN+rVV10 single point with density of states (74 atoms, 4×4×4 k-mesh, 7×7×7 k-mesh for the density of states): 2.2 min on 16 vCPUs (AMD EPYC)."]}}